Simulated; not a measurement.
{"series": "Core levels after a step on α-cristobalite SiO₂(101) with 4.9 single silanols per nm²: first MgCp₂ binds at O–H and loses Cp as CpH; then H₂O replaces the grafted group's Cp with OH, releasing CpH; and in this step HfL₄ binds at the grafted group's O–H and loses L as HL", "what_changes": "the ligand L", "about": "These values are gathered from the members' own records, and the series may have further members that aren't given here. A pair of members is compared in the methods that have both. The methods disagree on it if two put it in opposite orders, each by more than any stated margin, and it's otherwise too close to tell if one is within that margin. Signs are counted likewise. A percentage is null where the mean size is within the margin. Agreement between methods doesn't show that they're right.", "quantities": [{"quantity": "Hf 4f7/2 binding energy from the clean face's vacuum level, in eV", "methods_and_checks": ["Plane-wave PAW DFT in VASP 6.6.1, as the difference of total energies with and without a core hole, corrected on a surface for the hole's periodic images. Each functional takes the same structure, which r²SCAN+rVV10 in our DFT code relaxed, mostly from a learned potential's proposal. Each element's binding energies are tied to one measured line, so the functionals' agreement on their size shows little, and it's their changes between members that test them. The runs have a frozen core, and on our test molecules r²SCAN's 2p shifts of Al, Si, P and S were on average 6 to 7% larger than all-electron PySCF's, by up to 0.6 eV, and some metals' were off by as large a share or more. A small shift whose initial- and final-state parts nearly cancel can be off by a larger one. A member with unlike atoms of an element gives the sort that its note names. Unless the quantity names an element, that atom can be of another element from one member to the next, as the one that binds comes first. Outside metals each face has its own zero, its vacuum level, so a change of binding energy between faces includes that of their potentials, and spectra wouldn't show it as it stands. Members can differ in their site and coverage, and their own records have the known errors."], "members": [{"member": "Cl", "note": "4f7/2 of Hf in Cl3HHfMgO, bonded to O and 3 Cl, and to O of the surface; its own record has a doubt; its sort is unchecked against measurements", "r²SCAN": 23.36, "HSE06": 23.37, "PBEsol": 22.94}, {"member": "NMe₂", "note": "4f7/2 of Hf in C6H19HfMgN3O, bonded to 3 N and O, and to O of the surface; its own record has a doubt; its sort is unchecked against measurements", "r²SCAN": 20.57, "HSE06": 20.57, "PBEsol": 20.24}], "agreement": {"margin": 0.1, "all methods": {"on_each_member's_sign": {"agree": 2, "disagree": 0}, "on_each_pair's_order": {"agree": 1, "disagree": 0}}, "HSE06 against r²SCAN": {"on_each_member's_sign": {"agree": 2, "disagree": 0}, "on_each_pair's_order": {"agree": 1, "disagree": 0}, "mean_difference": 0.005, "mean_absolute_difference_as_percent_of_the_mean_size": 0.0, "mean_absolute_difference_in_changes_between_members_as_percent_of_their_mean_size": 0.4}, "PBEsol against r²SCAN": {"on_each_member's_sign": {"agree": 2, "disagree": 0}, "on_each_pair's_order": {"agree": 1, "disagree": 0}, "mean_difference": -0.375, "mean_absolute_difference_as_percent_of_the_mean_size": 1.7, "mean_absolute_difference_in_changes_between_members_as_percent_of_their_mean_size": 3.2}}}, {"quantity": "Mg 2p3/2 binding energy from the clean face's vacuum level, in eV", "methods_and_checks": ["Plane-wave PAW DFT in VASP 6.6.1, as the difference of total energies with and without a core hole, corrected on a surface for the hole's periodic images. Each functional takes the same structure, which r²SCAN+rVV10 in our DFT code relaxed, mostly from a learned potential's proposal. Each element's binding energies are tied to one measured line, so the functionals' agreement on their size shows little, and it's their changes between members that test them. The runs have a frozen core, and on our test molecules r²SCAN's 2p shifts of Al, Si, P and S were on average 6 to 7% larger than all-electron PySCF's, by up to 0.6 eV, and some metals' were off by as large a share or more. A small shift whose initial- and final-state parts nearly cancel can be off by a larger one. A member with unlike atoms of an element gives the sort that its note names. Unless the quantity names an element, that atom can be of another element from one member to the next, as the one that binds comes first. Outside metals each face has its own zero, its vacuum level, so a change of binding energy between faces includes that of their potentials, and spectra wouldn't show it as it stands. Members can differ in their site and coverage, and their own records have the known errors."], "members": [{"member": "Cl", "note": "2p3/2 of Mg in Cl3HHfMgO, bonded to O, and to 4 O of the surface; its own record has a doubt; its sort is unchecked against measurements", "r²SCAN": 56.81, "HSE06": 56.98, "PBEsol": 56.6}, {"member": "NMe₂", "note": "2p3/2 of Mg in C6H19HfMgN3O, bonded to O, and to 4 O of the surface; its own record has a doubt; its sort is unchecked against measurements", "r²SCAN": 56.26, "HSE06": 56.43, "PBEsol": 56.04}], "agreement": {"margin": 0.1, "all methods": {"on_each_member's_sign": {"agree": 2, "disagree": 0}, "on_each_pair's_order": {"agree": 1, "disagree": 0}}, "HSE06 against r²SCAN": {"on_each_member's_sign": {"agree": 2, "disagree": 0}, "on_each_pair's_order": {"agree": 1, "disagree": 0}, "mean_difference": 0.17, "mean_absolute_difference_as_percent_of_the_mean_size": 0.3, "mean_absolute_difference_in_changes_between_members_as_percent_of_their_mean_size": 0.0}, "PBEsol against r²SCAN": {"on_each_member's_sign": {"agree": 2, "disagree": 0}, "on_each_pair's_order": {"agree": 1, "disagree": 0}, "mean_difference": -0.215, "mean_absolute_difference_as_percent_of_the_mean_size": 0.4, "mean_absolute_difference_in_changes_between_members_as_percent_of_their_mean_size": 1.8}}}, {"quantity": "O 1s binding energy from the clean face's vacuum level, in eV", "methods_and_checks": ["Plane-wave PAW DFT in VASP 6.6.1, as the difference of total energies with and without a core hole, corrected on a surface for the hole's periodic images. Each functional takes the same structure, which r²SCAN+rVV10 in our DFT code relaxed, mostly from a learned potential's proposal. Each element's binding energies are tied to one measured line, so the functionals' agreement on their size shows little, and it's their changes between members that test them. The runs have a frozen core, and on our test molecules r²SCAN's 2p shifts of Al, Si, P and S were on average 6 to 7% larger than all-electron PySCF's, by up to 0.6 eV, and some metals' were off by as large a share or more. A small shift whose initial- and final-state parts nearly cancel can be off by a larger one. A member with unlike atoms of an element gives the sort that its note names. Unless the quantity names an element, that atom can be of another element from one member to the next, as the one that binds comes first. Outside metals each face has its own zero, its vacuum level, so a change of binding energy between faces includes that of their potentials, and spectra wouldn't show it as it stands. Members can differ in their site and coverage, and their own records have the known errors."], "members": [{"member": "Cl", "note": "1s of O in Cl3HHfMgO, bonded to H, Mg and Hf; its own record has a doubt; its sort is unchecked against measurements", "r²SCAN": 538.53, "HSE06": 538.52, "PBEsol": 538.5}, {"member": "NMe₂", "note": "1s of O in C6H19HfMgN3O, bonded to H, Mg and Hf; its own record has a doubt; its sort is unchecked against measurements", "r²SCAN": 537.65, "HSE06": 537.62, "PBEsol": 537.61}], "agreement": {"margin": 0.1, "all methods": {"on_each_member's_sign": {"agree": 2, "disagree": 0}, "on_each_pair's_order": {"agree": 1, "disagree": 0}}, "HSE06 against r²SCAN": {"on_each_member's_sign": {"agree": 2, "disagree": 0}, "on_each_pair's_order": {"agree": 1, "disagree": 0}, "mean_difference": -0.02, "mean_absolute_difference_as_percent_of_the_mean_size": 0.0, "mean_absolute_difference_in_changes_between_members_as_percent_of_their_mean_size": 2.3}, "PBEsol against r²SCAN": {"on_each_member's_sign": {"agree": 2, "disagree": 0}, "on_each_pair's_order": {"agree": 1, "disagree": 0}, "mean_difference": -0.035, "mean_absolute_difference_as_percent_of_the_mean_size": 0.0, "mean_absolute_difference_in_changes_between_members_as_percent_of_their_mean_size": 1.1}}}, {"quantity": "shift from the substrate's own line, of a surface atom that the species has changed, in eV", "methods_and_checks": ["Plane-wave PAW DFT in VASP 6.6.1, as the difference of total energies with and without a core hole, corrected on a surface for the hole's periodic images. Each functional takes the same structure, which r²SCAN+rVV10 in our DFT code relaxed, mostly from a learned potential's proposal. Each element's binding energies are tied to one measured line, so the functionals' agreement on their size shows little, and it's their changes between members that test them. The runs have a frozen core, and on our test molecules r²SCAN's 2p shifts of Al, Si, P and S were on average 6 to 7% larger than all-electron PySCF's, by up to 0.6 eV, and some metals' were off by as large a share or more. A small shift whose initial- and final-state parts nearly cancel can be off by a larger one. A member with unlike atoms of an element gives the sort that its note names. Unless the quantity names an element, that atom can be of another element from one member to the next, as the one that binds comes first. Outside metals each face has its own zero, its vacuum level, so a change of binding energy between faces includes that of their potentials, and spectra wouldn't show it as it stands. Members can differ in their site and coverage, and their own records have the known errors."], "members": [{"member": "Cl", "note": "1s of surface O bonded to Si, and to Mg of the species; its own record has a doubt; its sort is unchecked against measurements", "r²SCAN": -2.11, "HSE06": -2.13, "PBEsol": -2.03}, {"member": "NMe₂", "note": "1s of surface O bonded to Si, and to Mg of the species; its own record has a doubt; its sort is unchecked against measurements", "r²SCAN": -2.29, "HSE06": -2.3, "PBEsol": -2.21}], "agreement": {"margin": 0.1, "all methods": {"on_each_member's_sign": {"agree": 2, "disagree": 0}, "on_each_pair's_order": {"agree": 1, "disagree": 0}}, "HSE06 against r²SCAN": {"on_each_member's_sign": {"agree": 2, "disagree": 0}, "on_each_pair's_order": {"agree": 1, "disagree": 0}, "mean_difference": -0.015, "mean_absolute_difference_as_percent_of_the_mean_size": 0.7, "mean_absolute_difference_in_changes_between_members_as_percent_of_their_mean_size": 5.6}, "PBEsol against r²SCAN": {"on_each_member's_sign": {"agree": 2, "disagree": 0}, "on_each_pair's_order": {"agree": 1, "disagree": 0}, "mean_difference": 0.08, "mean_absolute_difference_as_percent_of_the_mean_size": 3.6, "mean_absolute_difference_in_changes_between_members_as_percent_of_their_mean_size": 0.0}}}]}